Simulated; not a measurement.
{"material": "amorphous Si₈₁Zr₁₉ oxide", "family": "silicate glasses and oxynitrides", "design": {"base": "Si", "second": "Zr", "second_percent": 19, "third": null, "third_percent": 0, "fourth": null, "fourth_percent": 0, "nitrogen": 0}, "nominal_atomic_percent": {"O": 66.67, "Si": 27.0, "Zr": 6.33}, "method": "The learned potential PET-MAD-S 1.6 cooled 6 melts of about 100 atoms (starting temperature 4100 to 4500 K) at 90 to 99 K/ps, with its pressure corrected to DFT's, to 45% of their starting temperature, and then to 300 K in a few ps. r²SCAN+rVV10 then relaxed each glass's atoms and volume at 0 K. Springs kept the hot anions from pairing. So fast a quench leaves more disorder than a real glass has, and the composition may really crystallise or unmix. VASP then calculated the cells in r²SCAN+rVV10 at one k-point, without spin. A cell counts as relaxed if no force is over 0.15 eV/Å. A learned potential proposes how the ions follow a strain or a field, and directions in which it slides are pinned. That can leave one cell's modulus a fifth too high. The moduli are Voigt's averages, an upper bound. Neighbours are counted within 1.32 times the cation's usual distance to its three nearest anions, and their means are over the cations. The mean bond length averages each kind of bond's median. The formation energy is from the elements' crystals and molecules, whose runs had their own cutoff and k-meshes, with no correction. The electrons' responses are plain r²SCAN's. The spectrum is of independent electrons on a finer mesh, with the empty bands raised by HSE06's shift. Tauc's line is fitted where α is 30,000 to 200,000 per cm, and no gap is given where it ends well below the cells' lowest transitions. The index is at 633 nm, from ε∞ in a finite field, with that spectrum's dispersion.", "check_against_measurements": {"summary": "Against measurements on dense films and bulk glasses of oxides and oxynitrides, this method's mean error, and its root-mean-square error in a change, were: density 1% low and 5% (45 cases); Young's modulus 18% low and 21% (29 cases); index 1% high and 3% (34 cases); dielectric constant κ 3% low and 37% (76 cases); Tauc gap 13% low and 23% (31 cases, and 1 with no value). Over amorphous materials of all sorts, they were 1% high and 2% for 50 bond lengths, and 1% high and 13% for 53 coordination numbers. No formation energy or thermal conductivity was compared.", "properties": {"density": {"bar": "met", "least_change_taken_as_resolved": "12%"}, "Young's modulus": {"bar": "missed, with an error in a change of 21% (23% among films), against a bar of 11% and 64% for predicting no change", "least_change_taken_as_resolved": "26%"}, "refractive index": {"bar": "missed, with an error in a change of 4.1% among films, against a bar of 3.5% and 19% for predicting no change", "least_change_taken_as_resolved": "7%"}, "dielectric constant κ": {"bar": "missed, with an error in a change of 37% (45% among films), against a bar of 15% and 90% for predicting no change", "least_change_taken_as_resolved": "57%"}, "Tauc gap": {"bar": "missed, with an error in a change of 23%, against a bar of 9% and 39% for predicting no change", "least_change_taken_as_resolved": "26%"}, "mean bond length": {"bar": "missed, with an error in a change of 2.7% among films, against a bar of 2% and 22% for predicting no change", "least_change_taken_as_resolved": "4%"}, "mean coordination number": {"bar": "missed, with an error in a change of 13% (15% among films), against a bar of 10% and 69% for predicting no change", "least_change_taken_as_resolved": "17%"}}}, "density_g_per_cm3": {"mean": 2.746, "standard_error": 0.032, "cells": 6}, "youngs_modulus_gpa": {"mean": 61.903, "standard_error": 3.385, "cells": 6}, "refractive_index": {"mean": 1.587, "standard_error": 0.009, "cells": 4}, "static_dielectric_constant": {"mean": 5.522, "standard_error": 0.115, "cells": 4}, "tauc_gap_ev": {"mean": 6.05, "standard_error": 0.141, "cells": 4}, "mean_coordination": {"mean": 4.16, "standard_error": 0.032, "cells": 6}, "mean_bond_length_angstrom": {"mean": 1.705, "standard_error": 0.004, "cells": 6}, "formation_energy_ev_per_atom": {"mean": -3.066, "standard_error": 0.008, "cells": 6}, "reuss_lower_bound_on_youngs_modulus_gpa": 56.243, "neighbours": {"O": {"Si": {"number": 1.62, "median_distance_angstrom": 1.621}, "Zr": {"number": 0.46, "median_distance_angstrom": 2.002}}, "Si": {"O": {"number": 4.0, "median_distance_angstrom": 1.621}}, "Zr": {"O": {"number": 4.842, "median_distance_angstrom": 2.002}}}, "spectrum": {"note": "Near and below the gap it includes the defect states that so fast a quench leaves.", "photon_energy_ev": [5.1, 5.6, 6.1, 6.6, 7.1, 7.6, 8.1, 8.6, 9.1], "epsilon_2": [0.001, 0.003, 0.025, 0.17, 0.476, 1.023, 1.19, 1.298, 1.432]}, "notes_on_the_results": {"remarks": ["HSE06's highest filled and lowest empty levels at Γ, which may be a defect's, lie 5.64, 5.56, 5.16, 5.81 eV apart in the cells. It puts the six levels on each side of the gap 1.22 eV further apart, on average, than r²SCAN does.", "Tauc's line is fitted to the cells' mean r²SCAN spectrum of independent electrons, raised by that much, where α is 30,000 to 200,000 cm⁻¹. α first reaches 10,000 cm⁻¹ at 6.30 eV and 100,000 cm⁻¹ at 7.20 eV.", "The cells' own indices are 1.612, 1.579, 1.583, 1.573, and those cells' mean density is 2.768 g/cm³."]}, "run_times": ["melt and quench on the learned potential PET-MAD-S 1.6, 6 runs (99 to 102 atoms): 9,309 to 10,165 s each on 4 vCPUs (AMD EPYC).", "r²SCAN+rVV10 relaxation in VASP, 6 runs (99 to 102 atoms): 240 to 443 s each on 16 vCPUs (AMD EPYC, Intel Xeon).", "r²SCAN response to a field in VASP, 4 runs (99 to 102 atoms): 1,041 to 1,680 s each on 16 vCPUs (AMD EPYC, Intel Xeon).", "r²SCAN response to a field in VASP (again, by damped steps, as the Born charges had missed their sum rule), 4 runs (99 to 102 atoms): 1,041 to 1,301 s each on 16 vCPUs (Intel Xeon).", "r²SCAN+rVV10 force constants in VASP, 4 runs (99 to 102 atoms): 259 to 589 s each on 16 vCPUs (AMD EPYC, Intel Xeon).", "r²SCAN+rVV10 elastic constants in VASP, 6 runs (99 to 102 atoms): 603 to 950 s each on 16 vCPUs (Intel Xeon).", "HSE06 levels in VASP, 4 runs (99 to 102 atoms): 132 to 212 s each on 16 vCPUs (AMD EPYC, Intel Xeon).", "r²SCAN optical spectrum in VASP, 4 runs (99 to 102 atoms): 430 to 638 s each on 16 vCPUs (Intel Xeon)."]}